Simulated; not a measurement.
{"material": "amorphous Y₀.₇Zr₀.₃O₁.₆₅ on 4H-SiC", "family": "amorphous insulators on GaN and silicon carbide", "design": {"channel": "4H-SiC", "host": "Y", "guest": "Zr", "share": 0.3, "nitrogen": 0}, "what": "one cell of amorphous Y₀.₇Zr₀.₃O₁.₆₅", "formula": "Y26Zr11O61", "method": "Quenched from the melt with the learned potential PET-MAD, which also gave the vibrations, and relaxed with its cell in r²SCAN (our DFT code). The gap with vibrations is from one snapshot, so its difference from the gap at rest is noisy. A gap is at Γ. It passes over one filled level for every 20 anions, and up to as many empty ones that are spread over fewer than ten atoms. The optical permittivity is from r²SCAN in VASP.", "check_against_measurements": {"summary": "Barriers for holes were compared with 18 photoemission values from three groups, mostly of simple oxides on GaN. A change of insulator within one group's values was 0.63 eV off, against 1.03 eV for predicting no change, but among the metal oxides alone it was hardly better than predicting no change. Barriers for electrons failed the same check (1.6 eV off, no better than no change), and oxynitrides, the interface's own dipole and the other properties are unchecked.", "properties": {"barrier for holes": {"bar": "missed, with an error in a change of 0.63 eV, where 0.5 was allowed and predicting no change gives 1.03", "least_change_taken_as_resolved": "0.65 eV"}}, "failed": {"barrier for electrons": "an error in a change of 1.63 eV, against a bar of 0.50 and 1.60 for predicting no change"}}, "known_limit": "Against 12 measured cases on GaN and SiC, ten of this method's conduction edges were within about 0.8 eV, as often high as low. MgO's was about 3 eV too low, and that of an oxide of Al and Ti 1.5 eV too high. So a change in the barrier for electrons between insulators was no better than predicting none.", "caveats": ["By our own rule, a cell is partly crystallised if its cations' strongest Bragg peak is over half a perfect crystal's. Glassy ones have 0.15 to 0.4 of it, and some lie between.", "The hybrid's gaps of these glasses can miss those of real films by about 2 eV either way. Silica's is 9.9 eV against a measured 8.9 (Afanas'ev and Stesmans, 2000), and MgO's barriers on GaN are 2.3 eV for holes and 0.1 for electrons, against a measured 1.2 and 2.8 (Supardan and colleagues, 2019)."], "quench_ps": 14.1, "partly_crystallised": false, "density_g_cm3": 5.065, "optical_permittivity_zz": 3.986, "gap_ev": {"r2scan": 4.401, "hse06": 5.45, "dielectric_dependent_pbe0": 6.216, "dielectric_dependent_pbe0_with_vibrations": 5.979}, "cations": {"Y": {"anions_around": 6.423, "median_bond_angstrom": 2.296}, "Zr": {"anions_around": 6.091, "median_bond_angstrom": 2.111}}, "largest_force_left_ev_angstrom": 0.053, "structure_from_learned_potential": {"lattice_angstrom": [[11.226, 0.0, 0.0], [0.0, 11.226, 0.0], [0.0, 0.0, 11.226]], "sites_fractional": [["O", 0.2812, 0.3876, 0.0309], ["O", 0.0084, 0.0503, 0.2918], ["O", 0.9611, 0.3293, 0.5888], ["O", 0.7831, 0.5816, 0.2228], ["Y", 0.1133, 0.4501, 0.5226], ["Zr", 0.6468, 0.9443, 0.0859], ["O", 0.2691, 0.9132, 0.0311], ["Y", 0.3709, 0.9853, 0.6097], ["Y", 0.1054, 0.6278, 0.2805], ["O", 0.3935, 0.1187, 0.446], ["O", 0.7538, 0.858, 0.2477], ["Y", 0.0531, 0.1632, 0.6315], ["O", 0.705, 0.3092, 0.2526], ["O", 0.4754, 0.2136, 0.1607], ["O", 0.9979, 0.8028, 0.2572], ["Y", 0.5998, 0.6164, 0.158], ["Zr", 0.7547, 0.101, 0.5691], ["O", 0.499, 0.9066, 0.7563], ["Y", 0.9022, 0.909, 0.3946], ["Zr", 0.8632, 0.7401, 0.1386], ["O", 0.7481, 0.2021, 0.7261], ["O", 0.7393, 0.4981, 0.5261], ["Y", 0.3947, 0.2894, 0.8604], ["O", 0.3015, 0.5452, 0.5615], ["Zr", 0.3513, 0.5539, 0.0181], ["Y", 0.3276, 0.3483, 0.2281], ["Zr", 0.368, 0.5421, 0.7266], ["O", 0.4592, 0.7064, 0.0304], ["Y", 0.8229, 0.439, 0.3565], ["O", 0.4329, 0.1536, 0.7059], ["O", 0.0041, 0.1166, 0.0494], ["O", 0.9475, 0.3602, 0.2203], ["O", 0.0414, 0.7586, 0.8377], ["Y", 0.873, 0.6465, 0.5736], ["Y", 0.3861, 0.5712, 0.3901], ["Y", 0.3722, 0.8294, 0.8836], ["Zr", 0.3543, 0.0703, 0.0989], ["O", 0.2684, 0.7136, 0.3361], ["Y", 0.355, 0.8015, 0.1951], ["O", 0.2629, 0.6216, 0.8604], ["O", 0.8581, 0.6375, 0.9541], ["Zr", 0.6064, 0.8598, 0.3709], ["Y", 0.1992, 0.0983, 0.3769], ["Y", 0.0831, 0.952, 0.1344], ["Y", 0.5646, 0.1857, 0.3431], ["O", 0.5699, 0.2332, 0.9203], ["O", 0.6708, 0.2511, 0.5021], ["O", 0.2639, 0.9706, 0.2434], ["O", 0.0191, 0.5551, 0.6709], ["O", 0.446, 0.3593, 0.3887], ["O", 0.722, 0.7823, 0.4914], ["O", 0.706, 0.1034, 0.1435], ["O", 0.2228, 0.1894, 0.1844], ["O", 0.1747, 0.0159, 0.5599], ["O", 0.1842, 0.2602, 0.5045], ["Y", 0.8702, 0.4638, 0.0667], ["Y", 0.0907, 0.8667, 0.6765], ["O", 0.9763, 0.5524, 0.4189], ["O", 0.6627, 0.4653, 0.0385], ["Zr", 0.6769, 0.3738, 0.6373], ["O", 0.5125, 0.9398, 0.2207], ["O", 0.2732, 0.8596, 0.7246], ["O", 0.288, 0.154, 0.9547], ["O", 0.4938, 0.8583, 0.5152], ["Zr", 0.08, 0.6306, 0.9505], ["O", 0.4281, 0.5175, 0.1839], ["O", 0.5086, 0.4116, 0.6603], ["O", 0.7384, 0.9872, 0.9234], ["O", 0.9795, 0.8012, 0.5324], ["O", 0.5112, 0.6666, 0.7357], ["O", 0.6925, 0.7649, 0.0441], ["O", 0.6966, 0.9666, 0.6688], ["O", 0.7573, 0.4548, 0.7787], ["O", 0.9343, 0.8682, 0.0376], ["O", 0.216, 0.4721, 0.337], ["O", 0.5195, 0.7085, 0.3086], ["Y", 0.8854, 0.1812, 0.1962], ["Y", 0.3742, 0.2881, 0.5597], ["O", 0.9985, 0.6117, 0.1189], ["O", 0.9169, 0.0711, 0.5198], ["O", 0.7503, 0.7182, 0.7355], ["O", 0.9639, 0.9899, 0.7668], ["Y", 0.5902, 0.0676, 0.8154], ["O", 0.2818, 0.378, 0.7298], ["Y", 0.8579, 0.83, 0.8615], ["Y", 0.8842, 0.1227, 0.8886], ["Zr", 0.6426, 0.2818, 0.0735], ["Y", 0.948, 0.4099, 0.7673], ["O", 0.2136, 0.6613, 0.0857], ["O", 0.6799, 0.0293, 0.4142], ["O", 0.0328, 0.235, 0.819], ["O", 0.461, 0.4844, 0.8872], ["Y", 0.1293, 0.2638, 0.9991], ["O", 0.8185, 0.2742, 0.0154], ["O", 0.4976, 0.99, 0.9888], ["Zr", 0.6094, 0.8041, 0.6497], ["Y", 0.6555, 0.5893, 0.8681], ["O", 0.0378, 0.4519, 0.9426]]}, "structure_after_r2scan": {"lattice_angstrom": [[11.005, 0.092, 0.043], [0.092, 11.318, 0.093], [0.043, 0.093, 11.295]], "sites_fractional": [["O", 0.2829, 0.389, 0.0333], ["O", 0.0096, 0.0494, 0.2902], ["O", 0.9591, 0.3299, 0.593], ["O", 0.7769, 0.5837, 0.2186], ["Y", 0.1156, 0.4472, 0.5135], ["Zr", 0.6482, 0.9513, 0.0936], ["O", 0.269, 0.9179, 0.0333], ["Y", 0.3689, 0.9905, 0.6127], ["Y", 0.1049, 0.6313, 0.2795], ["O", 0.398, 0.121, 0.4468], ["O", 0.7546, 0.8625, 0.2481], ["Y", 0.0551, 0.166, 0.6352], ["O", 0.7078, 0.3106, 0.2545], ["O", 0.4768, 0.2143, 0.1636], ["O", 0.9944, 0.8052, 0.2551], ["Y", 0.5946, 0.6183, 0.1457], ["Zr", 0.7558, 0.0885, 0.5774], ["O", 0.4977, 0.9067, 0.7592], ["Y", 0.8996, 0.9161, 0.3905], ["Zr", 0.8606, 0.7385, 0.1424], ["O", 0.7492, 0.1905, 0.7293], ["O", 0.743, 0.4902, 0.5243], ["Y", 0.3963, 0.2928, 0.8609], ["O", 0.3087, 0.534, 0.5568], ["Zr", 0.3384, 0.5583, 0.0167], ["Y", 0.3305, 0.3502, 0.2291], ["Zr", 0.3572, 0.5438, 0.7272], ["O", 0.4557, 0.7051, 0.0242], ["Y", 0.8224, 0.4431, 0.351], ["O", 0.4339, 0.1536, 0.7093], ["O", 0.0058, 0.1106, 0.0493], ["O", 0.9534, 0.3598, 0.2175], ["O", 0.0178, 0.747, 0.8094], ["Y", 0.8744, 0.6447, 0.5704], ["Y", 0.391, 0.5691, 0.386], ["Y", 0.3663, 0.8319, 0.8845], ["Zr", 0.3543, 0.0737, 0.1031], ["O", 0.2693, 0.7145, 0.3358], ["Y", 0.3544, 0.8035, 0.1946], ["O", 0.2533, 0.6299, 0.8597], ["O", 0.8512, 0.6342, 0.9538], ["Zr", 0.6036, 0.8554, 0.3731], ["Y", 0.1987, 0.1004, 0.3768], ["Y", 0.0843, 0.9469, 0.1319], ["Y", 0.5713, 0.1792, 0.3438], ["O", 0.5733, 0.2314, 0.9244], ["O", 0.6616, 0.2364, 0.5118], ["O", 0.262, 0.9729, 0.243], ["O", 0.0313, 0.5541, 0.6545], ["O", 0.4513, 0.362, 0.3871], ["O", 0.7138, 0.7703, 0.4928], ["O", 0.7061, 0.1066, 0.1552], ["O", 0.2232, 0.1944, 0.1884], ["O", 0.1739, 0.0181, 0.5569], ["O", 0.1894, 0.2604, 0.5063], ["Y", 0.8705, 0.4648, 0.0637], ["Y", 0.0824, 0.8704, 0.67], ["O", 0.9734, 0.5542, 0.4132], ["O", 0.6586, 0.4639, 0.0351], ["Zr", 0.6898, 0.3632, 0.6371], ["O", 0.5099, 0.9439, 0.2257], ["O", 0.2653, 0.8687, 0.7291], ["O", 0.2887, 0.1594, 0.9595], ["O", 0.4893, 0.8625, 0.516], ["Zr", 0.0627, 0.6512, 0.9536], ["O", 0.423, 0.5225, 0.1806], ["O", 0.5199, 0.4069, 0.672], ["O", 0.7461, 0.9933, 0.935], ["O", 0.9728, 0.8033, 0.5269], ["O", 0.5023, 0.6645, 0.7282], ["O", 0.6968, 0.7783, 0.0467], ["O", 0.7072, 0.9513, 0.6819], ["O", 0.7701, 0.4437, 0.7782], ["O", 0.9678, 0.8293, 0.0216], ["O", 0.2168, 0.4747, 0.3344], ["O", 0.522, 0.7091, 0.3023], ["Y", 0.8889, 0.1837, 0.1977], ["Y", 0.3842, 0.2913, 0.5599], ["O", 0.9924, 0.607, 0.1256], ["O", 0.9204, 0.0747, 0.5199], ["O", 0.745, 0.7081, 0.736], ["O", 0.9652, 0.9988, 0.7644], ["Y", 0.59, 0.0651, 0.8209], ["O", 0.2786, 0.3801, 0.7316], ["Y", 0.8432, 0.8282, 0.8598], ["Y", 0.8866, 0.1285, 0.8876], ["Zr", 0.6425, 0.2825, 0.0761], ["Y", 0.9678, 0.4191, 0.7676], ["O", 0.2074, 0.6735, 0.086], ["O", 0.6889, 0.0187, 0.4199], ["O", 0.0391, 0.241, 0.8239], ["O", 0.4526, 0.488, 0.8852], ["Y", 0.1283, 0.2677, 0.0065], ["O", 0.8222, 0.2744, 0.0198], ["O", 0.4989, 0.994, 0.9927], ["Zr", 0.6048, 0.7996, 0.6506], ["Y", 0.6487, 0.5705, 0.8535], ["O", 0.0426, 0.466, 0.9449]]}, "run_times": ["r²SCAN and HSE06 on the channel's crystal in our DFT code (8 atoms): 8 s on 16 vCPUs (Intel Xeon).", "melt, quench and vibrations of the glass with PET-MAD, 6 runs (98 atoms): 1,967 to 2,085 s each on 4 vCPUs (AMD EPYC).", "r²SCAN relaxation of the glass in our DFT code, 6 runs (98 atoms): 103 to 769 s each on 16 vCPUs (AMD EPYC, Intel Xeon).", "levels of the glass in our DFT code, once with HSE06 and twice with dielectric-dependent PBE0, 6 runs (98 atoms): 238 to 758 s each on 16 vCPUs (AMD EPYC, Intel Xeon).", "melt and quench of the insulator on the channel with PET-MAD, 10 runs (270 atoms): 672 to 1,290 s each on 16 vCPUs (AMD EPYC, Intel Xeon).", "r²SCAN relaxation of the stack in our DFT code, 10 runs (366 atoms): 202 to 340 s each on 16 vCPUs (Intel Xeon)."]}